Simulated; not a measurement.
{"formula": "Sr2CoCmO6", "space_group": "P-1", "property": "altermagnetism and spin splitting", "method": {"name": "r²SCAN+U (U = 2.3 eV on Co)", "program": "dft", "known_error": "Its classing of a given order agreed with a second analysis for all 137 antiferromagnets in our tests, so it is as sure as the calculated order and structure."}, "notes": ["These values belong to the calculated collinear order, which may well not be the real one, and another order would have others.", "In the calculated order, spins are opposed in all of the Cm–Co pairs at 4.02 Å and in none at 4.08 Å. The real crystal's pattern can be another.", "The values leave out spin–orbit coupling.", "The remaining notes are on the crystal's structure and ground state.", "Nearly all the compounds of Cm from which the hull is built are copies of like elements' compounds, so a missing competing phase is likelier than usual.", "In our tests on oxides, the gap in r²SCAN with a U missed measured ones by 0.5 eV on average, and was about as often too wide as too narrow.", "r²SCAN+U can choose the wrong magnetic order, or give one to a crystal that really has none.", "With a U, an order of the d orbitals can distort a crystal far more than it really does."], "caution": "The crystal's structure or ground state is in some doubt; see the notes after the results.", "structure": {"cell": {"a": 5.612, "b": 5.721, "c": 5.791, "alpha": 91.28, "beta": 118.84, "gamma": 118.61}, "sites": [["Sr", "2i", 0.4886, 0.7479, 0.2345], ["Co", "1a", 0, 0, 0], ["Cm", "1g", 0, 0.5, 0.5], ["O", "2i", 0.0574, 0.2915, 0.7949], ["O", "2i", 0.0928, 0.831, 0.8126], ["O", "2i", 0.4973, 0.2655, 0.3181]], "relaxed_in": "r²SCAN+U (U = 2.3 eV on Co)", "starting_structure": "a guess, made by putting other elements into another crystal's structure, with its cell estimated from like compounds, by learned potentials and a fit to DFT's volumes"}, "values": {"is_altermagnet": false, "largest_spin_moment_within_a_sphere_μB": 5.15}, "ground_state": {"method": "r²SCAN+U", "program": "dft", "energy_above_hull_meV_per_atom": 38, "magnetic_order": "antiferromagnetic", "kind_of_order_is_decided_in_this_method": false}, "notes_on_the_results": {"notes": ["It isn't an altermagnet, since a translation takes one spin's atoms to the other's, which makes the two spins' bands the same at every k-point. None of the orders that were searched is one.", "The remaining notes are on the crystal's structure and ground state.", "The crystal's relaxation began in space group Fm-3m with 10 atoms in the primitive cell, and didn't keep that symmetry.", "The magnetic order is undecided, since the states that were compared may fill their orbitals differently.", "Against the structure on which the magnetic orders were first compared, the lowest one's relaxation strains the crystal by up to 2.6% and shifts atoms by up to 0.42 Å."]}}